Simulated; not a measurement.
{"material": "Cd(0001) on Ti-ended PbTiO₃(100) (tetragonal perovskite structure)", "family": "metal films on oxides and halides", "design": {"metal": "Cd(0001)", "substrate": "PbTiO3(100):Ti"}, "interface": "Cd(0001) on Ti-ended PbTiO₃(100) (tetragonal perovskite structure)", "metal_structure": "hcp", "model": "A clean film on a clean face, at 0 K. It is strained to a common cell with at least six of its atoms to a layer, and never to a smaller one or a multiple of that, even where the two lattices match, so it usually meets the face at many different sites. The work of adhesion is the work to part them, or twice the metal's surface energy if that is less. The contact angle follows from it by the Young–Dupré equation.", "method": "r²SCAN+rVV10 with PAW at 450 eV, in the DFT code. The learned potential PET-MAD searched for the face's reconstruction and the film's placing, and DFT relaxed the lowest that it found, with the ceramic's lower half held and the film's outer layers rigid. There is no dipole correction. Each material's crystal and surface energy, and an insulator's band edges, were calculated once beforehand, and aren't among this design's timed runs.", "check_against_measurements": {"summary": "The work of adhesion was compared with published wetting, mostly read at second hand (Harding 1970, Ogino 1973, Li 1992, Gladkikh 2015, and others). Nearly all is of liquid drops, whose works were divided by 0.78, the median ratio of the liquids' measured tensions to the calculated surface energies. On 46 pairs, changes were 0.73 J/m² off, against 0.84 for predicting none, but changes of substrate alone were no better than predicting none, and Fe, Co and Ni on silica came out about 1 J/m² too low. So the least change is supported only for a change of metal. A single contact angle, fitted to all pairs, does better, at 0.60. Pairs that reacted in the laboratory were left out, though some are allowed here, such as Ti on MgO. The angle was not scored, and the height and the barrier are unchecked. Three pairs that were found later, on Y₂O₃ and BaTiO₃, were missed by 0.4 to 0.6 J/m², and leave those figures nearly as they are. Only 16 of the listed crystals were compared, so the rest are unchecked, as are films of Sb, Bi and compounds.", "properties": {"work of adhesion": {"bar": "missed, with an error in a change of 0.73 J/m² where at most 0.45 was allowed, and 73% of signs right where 80% were needed", "least_change_taken_as_resolved": "0.8 J/m²"}}, "failed": {"a work of adhesion's change between two substrates": "an error in a change of 0.68 J/m², against a bar of 0.45 and 0.60 for predicting no change"}}, "warnings": ["This face's ending names its highest atoms, or an ionic crystal's highest cation, which needn't make up its whole outer plane.", "A barrier below about 1 eV may be no barrier at all, since r²SCAN's Fermi level stops near its own conduction edge, which lies up to 0.8 eV below HSE06's.", "There is no Hubbard U, and no spin unless the metal is a magnet, so electrons that pass to the oxide's cations are poorly described.", "There is no spin–orbit coupling, which weakens the bonds of metallic bismuth, and lowers the conduction edge of a compound of lead or bismuth."], "work_of_adhesion_J_per_m2": 0.68, "work_to_part_J_per_m2": 0.68, "work_to_part_before_sides_relax_J_per_m2": 0.8, "work_to_part_by_PET_MAD_J_per_m2": 0.32, "given_back_as_sides_relax_J_per_m2": {"film": 0.07, "ceramic": 0.05}, "contact_angle_degrees": 61, "metal_surface_energy_J_per_m2": 0.46, "ceramic_surface_energy_mean_of_both_faces_J_per_m2": 1.07, "first_layer_above_highest_ceramic_atom_angstrom": 2.68, "first_layer_to_nearest_ceramic_atom": {"Cd–Ti": {"least_angstrom": 3.25, "mean_angstrom": 3.4, "film_atoms": 9, "film_atoms_near_the_least": 8, "near_means_within_angstrom": 0.35}, "Cd–O": {"least_angstrom": 2.44, "mean_angstrom": 3.04, "film_atoms": 9, "film_atoms_near_the_least": 4, "near_means_within_angstrom": 0.35}, "Cd–Pb": {"least_angstrom": 4.36, "mean_angstrom": 4.9, "film_atoms": 9, "film_atoms_near_the_least": 3, "near_means_within_angstrom": 0.35}}, "in_the_top_angstrom_of_a_cell_of_the_bare_face": "2 O and 1 Ti", "area_angstrom2": 65.3, "film_principal_strains": [0.0046, -0.0535], "angle_as_laid_between_film_shortest_in_plane_bond_and_face_shortest_repeat_degrees": 28.5, "k_mesh": [4, 3, 1], "electron_barrier_with_HSE06_edges_eV": 0.55, "ceramic_HSE06_gap_on_its_mesh_eV": 2.93, "barrier_range_over_the_middle_atoms_eV": 0.24, "barrier_definition": "The bulk's HSE06 conduction edge, lined up on the electrostatic potential at the slab's middle atoms, less the slab's r²SCAN+rVV10 Fermi level. The range is the span of those atoms' line-ups. That span is between single sites of a thin, relaxed slab, and isn't the mean's error. In 173 test designs the innermost atoms alone moved the mean by at most about 0.25 eV.", "bulk_HSE06_and_r2SCAN_edges_seconds_on_16_CPUs": 9, "crystals": ["PbTiO₃ is indexed in P4mm, with a = 3.874 Å, c = 4.215 Å, as DFT relaxed it. It started from the Crystallography Open Database's entry 2107521, which PET-MAD relaxed first."], "structure_relaxed_by_PET_MAD": {"cell_angstrom": [[0.0, 8.43, 0.0], [-7.749, -4.215, 0.0], [0.0, 0.0, 32.439]], "elements": ["Ti", "Ti", "Ti", "Ti", "O", "O", "O", "O", "O", "O", "O", "O", "Pb", "Pb", "Pb", "Pb", "O", "O", "O", "O", "Ti", "Ti", "Ti", "Ti", "O", "O", "O", "O", "O", "O", "O", "O", "Pb", "Pb", "Pb", "Pb", "O", "O", "O", "O", "Ti", "Ti", "Ti", "Ti", "O", "O", "O", "O", "O", "O", "O", "O", "Pb", "Pb", "Pb", "Pb", "O", "O", "O", "O", "Cd", "Cd", "Cd", "Cd", "Cd", "Cd", "Cd", "Cd", "Cd", "Cd", "Cd", "Cd", "Cd", "Cd", "Cd", "Cd", "Cd", "Cd", "Cd", "Cd", "Cd", "Cd", "Cd", "Cd", "Cd", "Cd", "Cd", "Cd", "Cd", "Cd", "Cd", "Cd", "Cd", "Cd", "Cd", "Cd"], "positions_angstrom": [[-1.906, 6.601, 15.048], [-1.931, 2.197, 15.088], [-5.846, 2.394, 15.054], [-5.819, -2.024, 15.097], [-2.008, 4.815, 15.169], [-1.967, 0.443, 15.141], [-5.735, 0.604, 15.2], [-5.788, 4.65, 15.139], [-3.918, -1.618, 15.166], [-3.829, 2.608, 15.17], [0.0, 6.764, 15.38], [-0.001, 2.595, 15.356], [-3.966, 0.088, 13.44], [-3.782, 4.307, 13.448], [0.003, 0.1, 13.063], [0.004, 4.246, 13.318], [-1.875, 6.818, 13.229], [-1.862, 2.599, 13.259], [-5.876, 2.594, 13.233], [-5.888, -1.611, 13.266], [-1.96, 6.477, 11.235], [-1.947, 2.287, 11.244], [-5.787, 2.262, 11.236], [-5.803, -1.927, 11.244], [-1.927, 4.717, 11.289], [-1.897, 0.52, 11.294], [-5.82, 0.501, 11.292], [-5.856, 4.736, 11.295], [-3.877, -1.597, 11.303], [-3.873, 2.615, 11.299], [0.001, 6.877, 11.275], [0.001, 2.663, 11.288], [-3.874, -0.023, 9.332], [-3.874, 4.192, 9.332], [0.0, 8.407, 9.332], [0.0, 4.192, 9.332], [-1.937, 6.824, 9.332], [-1.937, 2.609, 9.332], [-5.812, 2.609, 9.332], [-5.812, -1.606, 9.332], [-1.937, 6.447, 7.343], [-1.937, 2.232, 7.343], [-5.812, 2.232, 7.343], [-5.812, -1.983, 7.343], [-1.935, 4.669, 7.339], [-1.935, 0.454, 7.339], [-5.81, 0.454, 7.339], [-5.81, 4.669, 7.339], [-3.874, -1.585, 7.377], [-3.874, 2.63, 7.377], [-7.748, 2.63, 7.377], [-7.748, -1.585, 7.377], [-3.878, -0.216, 5.5], [-3.878, 3.999, 5.5], [-0.003, 8.214, 5.5], [-0.003, 3.999, 5.5], [-1.937, 6.834, 5.501], [-1.937, 2.619, 5.501], [-5.811, 2.619, 5.501], [-5.811, -1.596, 5.501], [-12.94, 1.856, 18.472], [-7.744, 4.61, 18.538], [-12.92, -1.053, 18.402], [-10.339, 3.158, 18.471], [-7.754, 1.828, 17.849], [-12.792, 4.588, 17.539], [-10.376, 0.371, 17.619], [-7.758, 7.371, 17.724], [-10.338, 6.045, 18.502], [-6.895, 6.027, 21.362], [-9.49, 4.586, 21.232], [-6.894, 3.139, 21.352], [-12.092, 3.189, 21.258], [-9.446, 1.76, 21.262], [-6.903, 8.791, 20.516], [-12.038, 0.369, 21.1], [-9.449, 7.41, 21.275], [-12.099, 5.981, 21.244], [-12.876, 1.792, 24.154], [-7.71, 4.602, 24.154], [-12.876, -1.017, 24.154], [-10.293, 3.198, 24.154], [-7.71, 1.792, 24.154], [-12.876, 4.602, 24.154], [-10.293, 0.388, 24.154], [-7.71, 7.412, 24.154], [-10.293, 6.008, 24.154], [-6.849, 6.008, 26.939], [-9.432, 4.602, 26.939], [-6.849, 3.198, 26.939], [-12.015, 3.198, 26.939], [-9.432, 1.792, 26.939], [-6.849, 8.818, 26.939], [-12.015, 0.388, 26.939], [-9.432, 7.412, 26.939], [-12.015, 6.008, 26.939]]}, "structure_relaxed_by_DFT": {"cell_angstrom": [[0.0, 8.43, 0.0], [-7.749, -4.215, 0.0], [0.0, 0.0, 32.439]], "elements": ["Ti", "Ti", "Ti", "Ti", "O", "O", "O", "O", "O", "O", "O", "O", "Pb", "Pb", "Pb", "Pb", "O", "O", "O", "O", "Ti", "Ti", "Ti", "Ti", "O", "O", "O", "O", "O", "O", "O", "O", "Pb", "Pb", "Pb", "Pb", "O", "O", "O", "O", "Ti", "Ti", "Ti", "Ti", "O", "O", "O", "O", "O", "O", "O", "O", "Pb", "Pb", "Pb", "Pb", "O", "O", "O", "O", "Cd", "Cd", "Cd", "Cd", "Cd", "Cd", "Cd", "Cd", "Cd", "Cd", "Cd", "Cd", "Cd", "Cd", "Cd", "Cd", "Cd", "Cd", "Cd", "Cd", "Cd", "Cd", "Cd", "Cd", "Cd", "Cd", "Cd", "Cd", "Cd", "Cd", "Cd", "Cd", "Cd", "Cd", "Cd", "Cd"], "positions_angstrom": [[-1.934, 6.534, 15.026], [-1.941, 2.211, 15.036], [-5.807, 2.319, 15.029], [-5.804, -2.006, 15.042], [-1.99, 4.755, 15.121], [-1.944, 0.457, 15.062], [-5.748, 0.542, 15.131], [-5.802, 4.669, 15.058], [-3.895, -1.637, 15.123], [-3.846, 2.582, 15.126], [0.003, 6.755, 15.238], [0.003, 2.591, 15.255], [-3.91, 0.046, 13.324], [-3.836, 4.267, 13.33], [0.004, 0.048, 13.211], [0.002, 4.251, 13.294], [-1.901, 6.811, 13.196], [-1.88, 2.6, 13.213], [-5.842, 2.591, 13.197], [-5.862, -1.609, 13.216], [-1.942, 6.473, 11.229], [-1.937, 2.262, 11.231], [-5.805, 2.254, 11.228], [-5.81, -1.949, 11.232], [-1.928, 4.708, 11.262], [-1.92, 0.498, 11.263], [-5.819, 0.49, 11.261], [-5.824, 4.715, 11.264], [-3.876, -1.6, 11.278], [-3.871, 2.608, 11.274], [0.002, 6.844, 11.252], [0.001, 2.631, 11.253], [-3.874, -0.023, 9.332], [-3.874, 4.192, 9.332], [0.0, 8.407, 9.332], [0.0, 4.192, 9.332], [-1.937, 6.824, 9.332], [-1.937, 2.609, 9.332], [-5.812, 2.609, 9.332], [-5.812, -1.606, 9.332], [-1.937, 6.447, 7.343], [-1.937, 2.232, 7.343], [-5.812, 2.232, 7.343], [-5.812, -1.983, 7.343], [-1.935, 4.669, 7.339], [-1.935, 0.454, 7.339], [-5.81, 0.454, 7.339], [-5.81, 4.669, 7.339], [-3.874, -1.585, 7.377], [-3.874, 2.63, 7.377], [-7.748, 2.63, 7.377], [-7.748, -1.585, 7.377], [-3.878, -0.216, 5.5], [-3.878, 3.999, 5.5], [-0.003, 8.214, 5.5], [-0.003, 3.999, 5.5], [-1.937, 6.834, 5.501], [-1.937, 2.619, 5.501], [-5.811, 2.619, 5.501], [-5.811, -1.596, 5.501], [-12.918, 1.803, 18.231], [-7.74, 4.63, 18.239], [-12.914, -1.036, 18.151], [-10.322, 3.181, 18.179], [-7.744, 1.846, 17.72], [-12.819, 4.58, 17.514], [-10.373, 0.369, 17.541], [-7.738, 7.417, 17.615], [-10.319, 6.028, 18.26], [-6.906, 6.031, 21.016], [-9.493, 4.596, 20.941], [-6.908, 3.168, 20.993], [-12.089, 3.201, 20.929], [-9.463, 1.776, 20.97], [-6.916, 8.81, 20.449], [-12.052, 0.378, 20.925], [-9.468, 7.418, 20.993], [-12.094, 5.995, 20.952], [-12.898, 1.778, 23.775], [-7.732, 4.588, 23.775], [-12.898, -1.031, 23.775], [-10.315, 3.184, 23.775], [-7.732, 1.778, 23.775], [-12.898, 4.588, 23.775], [-10.315, 0.374, 23.775], [-7.732, 7.398, 23.775], [-10.315, 5.994, 23.775], [-6.871, 5.994, 26.561], [-9.454, 4.588, 26.561], [-6.871, 3.184, 26.561], [-12.037, 3.184, 26.561], [-9.454, 1.778, 26.561], [-6.871, 8.804, 26.561], [-12.037, 0.374, 26.561], [-9.454, 7.398, 26.561], [-12.037, 5.994, 26.561]]}, "run_times": ["search of a film's placings with PET-MAD (96 atoms): 86 s on 16 vCPUs (Intel Xeon).", "r²SCAN+rVV10 relaxation of a slab, 5 runs (36 to 96 atoms): 79 to 459 s each on 16 vCPUs (AMD EPYC, Intel Xeon).", "r²SCAN+rVV10 levels of a slab (96 atoms): 78 s on 16 vCPUs (AMD EPYC)."]}